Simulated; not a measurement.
{"formula": "Ba(IO3)2·H2O", "space_group": "C2/c", "property": "relaxed structure and ground state", "method": {"name": "vdW-DF-cx", "program": "VASP 6.6.1", "in_general": "The crystal is relaxed with density functional theory in VASP, a plane-wave PAW code, using vdW-DF-cx, a nonlocal van der Waals functional, with spin. DFT starts from a learned potential's guess (PET-MAD or PET-OMat) where that lies near the starting structure, and from the starting structure too where the guess goes far. A few collinear magnetic orders are tried wherever a moment survives, and the relaxation keeps the starting symmetry unless such an order lowers it. All this is at 0 K, for perfectly ordered crystals, without zero-point energy, spin–orbit coupling or a Hubbard U. VASP gives the energies, forces and stresses, and our own optimiser moves the atoms and the cell, with the stress corrected for the finite cutoff."}, "structure": {"cell": {"a": 13.13, "b": 7.879, "c": 9.058, "beta": 131.83}, "sites": [["Ba", "4e", 0, 0.1376, 0.25], ["H", "8f", 0.0339, 0.271, 0.8649], ["I", "8f", 0.1848, 0.4608, 0.6931], ["O", "4e", 0, 0.7998, 0.25], ["O", "8f", 0.0817, 0.3424, 0.088], ["O", "8f", 0.1461, 0.0547, 0.6342], ["O", "8f", 0.1851, 0.4096, 0.4967]], "relaxed_in": "vdW-DF-cx", "starting_structure": "a measured one from the Crystallography Open Database", "before_relaxation": {"space_group": "C2/c", "cell": {"a": 13.169, "b": 7.987, "c": 9.048, "beta": 131.23}, "sites": [["Ba", "4e", 0, 0.1412, 0.25], ["H", "8f", 0.0321, 0.26, 0.8604], ["I", "8f", 0.1882, 0.4663, 0.6974], ["O", "4e", 0, 0.8015, 0.25], ["O", "8f", 0.0892, 0.343, 0.0969], ["O", "8f", 0.145, 0.0503, 0.6326], ["O", "8f", 0.1864, 0.4098, 0.5028]]}}, "values": {"volume_Å3_per_atom": 14.55, "density_g_per_cm3": 4.81, "formation_energy_eV_per_atom": -1.121, "band_gap_eV": 3.57, "least_direct_gap_eV": 3.64, "magnetic_order": "none"}, "measured": ["Measured at an unlisted temperature: a = 13.169 Å, b = 7.987 Å, c = 9.048 Å and β = 131.23° (Kellersohn et al., Acta Crystallographica B, 1992; COD 2100756). The relaxed volume is 2.4% smaller. In the measured cell, the relaxed fractional coordinates put every atom within 0.10 Å of its measured place."], "notes_on_the_results": {"notes": ["Relaxed Ba(IO₃)₂·H₂O: space group C2/c, 24 atoms in the primitive cell, 14.55 Å³ per atom, 4.81 g/cm³", "Neighbours: Ba has 11 O at 2.66 to 3.14 Å. H has 1 O at 0.99 Å, and faces 1 O at 1.76 Å (O–H···O 163°). I has 3 O (1 at 1.81, 1 at 1.83 and 1 at 1.85 Å) [IO₃ trigonal pyramid]. O1 has 2 H at 0.99 Å (111° apart) and 1 Ba at 2.66 Å. O2 has 1 H at 1.76 Å on another atom, 1 I at 1.85 Å and 1 Ba at 2.83 Å. O3 has 1 I at 1.81 Å and 2 Ba at 2.70 and 3.12 Å. O4 has 1 I at 1.83 Å and 2 Ba at 2.87 and 3.14 Å.", "Formation energy: −1.121 eV per atom, from bcc Ba (space group Im-3m), H₂ molecules, solid I₂ (space group Cmce) and O₂ molecules.", "Magnetism: no moments survive from a start with parallel spins.", "Band gap (vdW-DF-cx): 3.57 eV, indirect, from a point near k = (0, 0.5, 0) to the zone-boundary point k = (0.5, 0.5, 0). The least direct gap is 3.64 eV, at a point near k = (0.37, 0.5, 0.01). Here k is in the reciprocal axes of the conventional cell."]}, "run_times": {"this_calculation": ["VASP, vdW-DF-cx single point, 2 runs (24 atoms): 1.8 min (16 k-points, spin-polarised, light settings) and 2.5 min (4×4×4 k-mesh) on 32 vCPUs (Intel Xeon).", "The learned potential PET-OMat, finite-difference Hessian to precondition DFT's relaxation (24 atoms): 11 s on 4 vCPUs (Intel Xeon).", "VASP, vdW-DF-cx relaxation (24 atoms, 16 k-points, 4 steps): 3.2 min on 32 vCPUs (AMD EPYC).", "VASP, vdW-DF-cx single point with band energies (24 atoms, 3×3×3 k-mesh, bands at 99 k-points): 4.1 min on 32 vCPUs (AMD EPYC).", "Together these used 6.2 vCPU-hours."]}}